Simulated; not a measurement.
{"formula": "FeSn(PO4)2", "space_group": "P2_1/m", "property": "shifts of the vibrations at Γ with pressure", "method": {"name": "harmonic modes at Γ, from force constants by displacements in r²SCAN+U, in cells with 2% less and more volume, with the shape and atoms relaxed, in the same magnetic order", "program": "The DFT code, with our own scripts for the modes and their slopes", "known_error": "We haven't tested a magnet's slopes against measurement, but in 14 insulators without moments, half of 62 measured slopes, all under 10 cm⁻¹ per GPa, were met within 0.4."}, "notes": ["A Grüneisen parameter is −d ln ν/d ln V, and a slope is that times the frequency over the bulk modulus, both at zero pressure and 0 K.", "In our tests, two codes' Grüneisen parameters differed by up to 0.15 for lines above 170 cm⁻¹, and mostly by up to 0.4 for those from 90 to 150, and none under 90 was compared. For a line near 90 cm⁻¹ that pressure softens fast, they were −5.9 and −4.4.", "Polar modes are taken at their transverse frequencies.", "The magnetic order lowers the symmetry, and so splits some lines. Their means are given.", "The cell's angles change too, so the axes' changes needn't add up to the volume's.", "The values leave out spin–orbit coupling.", "The remaining notes are on the crystal's structure and ground state.", "In our tests on oxides, the gap in r²SCAN with a U missed measured ones by 0.5 eV on average, and was about as often too wide as too narrow.", "r²SCAN+U can choose the wrong magnetic order, or give one to a crystal that really has none."], "structure": {"cell": {"a": 4.945, "b": 5.937, "c": 9.886, "beta": 91.1}, "sites": [["Fe", "2e", 0.0696, 0.25, 0.2262], ["Sn", "2e", 0.4319, 0.25, 0.7233], ["P", "2e", 0.6102, 0.25, 0.4117], ["P", "2e", 0.865, 0.25, 0.9091], ["O", "2e", 0.1643, 0.25, 0.8717], ["O", "2e", 0.3093, 0.25, 0.3898], ["O", "2e", 0.6823, 0.25, 0.5637], ["O", "2e", 0.8418, 0.25, 0.0598], ["O", "4f", 0.2911, 0.5503, 0.1618], ["O", "4f", 0.2476, 0.5443, 0.6567]], "relaxed_in": "r²SCAN+U (U = 2.5 eV on Fe)", "starting_structure": "a calculated one from the Materials Project"}, "values": {"highest_mode_slope_cm-1_per_GPa": 3.8, "highest_mode_gruneisen_parameter": 0.15, "least_gruneisen_parameter_of_modes_from_50_cm-1": 0.0, "modes": [{"frequency_cm-1": 66, "symmetry": "Ag", "allowed_in": "Raman", "gruneisen_parameter": 1.7, "slope_cm-1_per_GPa": 2.3, "kinetic_energy_and_motion": "Sn 35%, O 35%, Fe 16%"}, {"frequency_cm-1": 87, "symmetry": "Bg", "allowed_in": "Raman", "gruneisen_parameter": 0.6, "slope_cm-1_per_GPa": 1.0, "kinetic_energy_and_motion": "Sn 44%, Fe 28%, O 19%"}, {"frequency_cm-1": 128, "symmetry": "Ag", "allowed_in": "Raman", "gruneisen_parameter": 1.2, "slope_cm-1_per_GPa": 3.1, "kinetic_energy_and_motion": "Sn 38%, Fe 30%, O 20%"}, {"frequency_cm-1": 129, "symmetry": "Au", "allowed_in": "infrared", "gruneisen_parameter": 0.0, "slope_cm-1_per_GPa": 0.0, "kinetic_energy_and_motion": "O 40%, P 21%, Sn 21%"}, {"frequency_cm-1": 132, "symmetry": "Bg", "allowed_in": "Raman", "gruneisen_parameter": 0.8, "slope_cm-1_per_GPa": 2.3, "kinetic_energy_and_motion": "O 58%, Fe 23%"}, {"frequency_cm-1": 143, "symmetry": "Bu", "allowed_in": "infrared", "gruneisen_parameter": 0.8, "slope_cm-1_per_GPa": 2.5, "kinetic_energy_and_motion": "Fe 53%, O 25%, Sn 20%"}, {"frequency_cm-1": 143, "symmetry": "Ag", "allowed_in": "Raman", "gruneisen_parameter": 0.5, "slope_cm-1_per_GPa": 1.4, "kinetic_energy_and_motion": "Fe 40%, O 28%, Sn 17%"}, {"frequency_cm-1": 148, "symmetry": "Bg", "allowed_in": "Raman", "gruneisen_parameter": 1.2, "slope_cm-1_per_GPa": 3.7, "kinetic_energy_and_motion": "O 95%; turns PO₄ groups"}, {"frequency_cm-1": 158, "symmetry": "Bu", "allowed_in": "infrared", "gruneisen_parameter": 1.4, "slope_cm-1_per_GPa": 4.6, "kinetic_energy_and_motion": "O 39%, Fe 32%, P 21%"}, {"frequency_cm-1": 162, "symmetry": "Ag", "allowed_in": "Raman", "gruneisen_parameter": 0.1, "slope_cm-1_per_GPa": 0.2, "kinetic_energy_and_motion": "Fe 40%, O 34%, Sn 17%"}, {"frequency_cm-1": 166, "symmetry": "Au", "allowed_in": "infrared", "gruneisen_parameter": 0.2, "slope_cm-1_per_GPa": 0.8, "kinetic_energy_and_motion": "Fe 52%, O 39%"}, {"frequency_cm-1": 182, "symmetry": "Au", "allowed_in": "infrared", "gruneisen_parameter": 0.55, "slope_cm-1_per_GPa": 2.1, "kinetic_energy_and_motion": "O 79%"}, {"frequency_cm-1": 182, "symmetry": "Bg", "allowed_in": "Raman", "gruneisen_parameter": 0.37, "slope_cm-1_per_GPa": 1.4, "kinetic_energy_and_motion": "O 54%, Fe 23%, Sn 18%"}, {"frequency_cm-1": 194, "symmetry": "Ag", "allowed_in": "Raman", "gruneisen_parameter": 0.31, "slope_cm-1_per_GPa": 1.2, "kinetic_energy_and_motion": "O 73%, P 18%"}, {"frequency_cm-1": 198, "symmetry": "Bu", "allowed_in": "infrared", "gruneisen_parameter": 0.34, "slope_cm-1_per_GPa": 1.4, "kinetic_energy_and_motion": "O 56%, Fe 27%"}, {"frequency_cm-1": 200, "symmetry": "Bg", "allowed_in": "Raman", "gruneisen_parameter": 1.19, "slope_cm-1_per_GPa": 4.9, "kinetic_energy_and_motion": "O 61%, Fe 19%, P 19%; shifts PO₄ groups"}, {"frequency_cm-1": 211, "symmetry": "Au", "allowed_in": "infrared", "gruneisen_parameter": 1.03, "slope_cm-1_per_GPa": 4.5, "kinetic_energy_and_motion": "O 81%; turns PO₄ groups"}, {"frequency_cm-1": 215, "symmetry": "Ag", "allowed_in": "Raman", "gruneisen_parameter": 0.43, "slope_cm-1_per_GPa": 1.9, "kinetic_energy_and_motion": "O 52%, Sn 28%"}, {"frequency_cm-1": 225, "symmetry": "Bg", "allowed_in": "Raman", "gruneisen_parameter": 1.24, "slope_cm-1_per_GPa": 5.8, "kinetic_energy_and_motion": "O 75%, P 21%; shifts PO₄ groups"}, {"frequency_cm-1": 229, "symmetry": "Bu", "allowed_in": "infrared", "gruneisen_parameter": 0.28, "slope_cm-1_per_GPa": 1.3, "kinetic_energy_and_motion": "Sn 47%, O 38%"}, {"frequency_cm-1": 243, "symmetry": "Au", "allowed_in": "infrared", "gruneisen_parameter": 0.94, "slope_cm-1_per_GPa": 4.7, "kinetic_energy_and_motion": "O 96%; turns PO₄ groups"}, {"frequency_cm-1": 285, "symmetry": "Bu", "allowed_in": "infrared", "gruneisen_parameter": 0.62, "slope_cm-1_per_GPa": 3.7, "kinetic_energy_and_motion": "O 59%, P 28%; shifts PO₄ groups"}, {"frequency_cm-1": 286, "symmetry": "Ag", "allowed_in": "Raman", "gruneisen_parameter": 0.51, "slope_cm-1_per_GPa": 3.0, "kinetic_energy_and_motion": "O 62%, Fe 15%, P 15%"}, {"frequency_cm-1": 297, "symmetry": "Bu", "allowed_in": "infrared", "gruneisen_parameter": 0.71, "slope_cm-1_per_GPa": 4.4, "kinetic_energy_and_motion": "O 77%; turns PO₄ groups"}, {"frequency_cm-1": 302, "symmetry": "Ag", "allowed_in": "Raman", "gruneisen_parameter": 0.49, "slope_cm-1_per_GPa": 3.1, "kinetic_energy_and_motion": "O 71%"}, {"frequency_cm-1": 303, "symmetry": "Au", "allowed_in": "infrared", "gruneisen_parameter": 0.82, "slope_cm-1_per_GPa": 5.2, "kinetic_energy_and_motion": "O 84%; turns PO₄ groups"}, {"frequency_cm-1": 305, "symmetry": "Bg", "allowed_in": "Raman", "gruneisen_parameter": 0.45, "slope_cm-1_per_GPa": 2.9, "kinetic_energy_and_motion": "O 92%; turns PO₄ groups"}, {"frequency_cm-1": 314, "symmetry": "Bg", "allowed_in": "Raman", "gruneisen_parameter": 0.42, "slope_cm-1_per_GPa": 2.8, "kinetic_energy_and_motion": "O 84%"}, {"frequency_cm-1": 322, "symmetry": "Au", "allowed_in": "infrared", "gruneisen_parameter": 0.93, "slope_cm-1_per_GPa": 6.2, "kinetic_energy_and_motion": "O 89%"}, {"frequency_cm-1": 331, "symmetry": "Bu", "allowed_in": "infrared", "gruneisen_parameter": 0.47, "slope_cm-1_per_GPa": 3.2, "kinetic_energy_and_motion": "O 66%, Sn 23%"}, {"frequency_cm-1": 340, "symmetry": "Ag", "allowed_in": "Raman", "gruneisen_parameter": 0.28, "slope_cm-1_per_GPa": 2.0, "kinetic_energy_and_motion": "O 48%, Sn 28%, P 19%"}, {"frequency_cm-1": 354, "symmetry": "Bg", "allowed_in": "Raman", "gruneisen_parameter": 0.55, "slope_cm-1_per_GPa": 4.0, "kinetic_energy_and_motion": "O 96%; bends PO₄ groups"}, {"frequency_cm-1": 365, "symmetry": "Ag", "allowed_in": "Raman", "gruneisen_parameter": 0.81, "slope_cm-1_per_GPa": 6.2, "kinetic_energy_and_motion": "O 66%, Fe 20%"}, {"frequency_cm-1": 366, "symmetry": "Bu", "allowed_in": "infrared", "gruneisen_parameter": 0.89, "slope_cm-1_per_GPa": 6.8, "kinetic_energy_and_motion": "O 61%, Fe 27%"}, {"frequency_cm-1": 372, "symmetry": "Au", "allowed_in": "infrared", "gruneisen_parameter": 0.57, "slope_cm-1_per_GPa": 4.4, "kinetic_energy_and_motion": "O 96%; bends PO₄ groups"}, {"frequency_cm-1": 454, "symmetry": "Bg", "allowed_in": "Raman", "gruneisen_parameter": 0.81, "slope_cm-1_per_GPa": 7.6, "kinetic_energy_and_motion": "O 91%; stretches Sn–O"}, {"frequency_cm-1": 457, "symmetry": "Au", "allowed_in": "infrared", "gruneisen_parameter": 0.7, "slope_cm-1_per_GPa": 6.6, "kinetic_energy_and_motion": "O 93%; bends PO₄ groups"}, {"frequency_cm-1": 487, "symmetry": "Ag", "allowed_in": "Raman", "gruneisen_parameter": 0.36, "slope_cm-1_per_GPa": 3.6, "kinetic_energy_and_motion": "O 95%; bends PO₄ groups"}, {"frequency_cm-1": 504, "symmetry": "Ag", "allowed_in": "Raman", "gruneisen_parameter": 0.14, "slope_cm-1_per_GPa": 1.5, "kinetic_energy_and_motion": "O 88%; bends PO₄ groups"}, {"frequency_cm-1": 507, "symmetry": "Au", "allowed_in": "infrared", "gruneisen_parameter": 0.02, "slope_cm-1_per_GPa": 0.2, "kinetic_energy_and_motion": "O 63%, P 35%; bends PO₄ groups"}, {"frequency_cm-1": 509, "symmetry": "Bu", "allowed_in": "infrared", "gruneisen_parameter": 0.28, "slope_cm-1_per_GPa": 2.9, "kinetic_energy_and_motion": "O 87%; bends PO₄ groups"}, {"frequency_cm-1": 518, "symmetry": "Bu", "allowed_in": "infrared", "gruneisen_parameter": 0.35, "slope_cm-1_per_GPa": 3.8, "kinetic_energy_and_motion": "O 93%; bends PO₄ groups"}, {"frequency_cm-1": 536, "symmetry": "Au", "allowed_in": "infrared", "gruneisen_parameter": 0.11, "slope_cm-1_per_GPa": 1.2, "kinetic_energy_and_motion": "O 82%, P 16%; bends PO₄ groups"}, {"frequency_cm-1": 552, "symmetry": "Bg", "allowed_in": "Raman", "gruneisen_parameter": 0.15, "slope_cm-1_per_GPa": 1.8, "kinetic_energy_and_motion": "O 72%, P 26%; bends PO₄ groups"}, {"frequency_cm-1": 564, "symmetry": "Bg", "allowed_in": "Raman", "gruneisen_parameter": 0.13, "slope_cm-1_per_GPa": 1.5, "kinetic_energy_and_motion": "O 84%; bends PO₄ groups"}, {"frequency_cm-1": 566, "symmetry": "Bu", "allowed_in": "infrared", "gruneisen_parameter": 0.05, "slope_cm-1_per_GPa": 0.5, "kinetic_energy_and_motion": "O 72%, P 25%; bends PO₄ groups"}, {"frequency_cm-1": 577, "symmetry": "Ag", "allowed_in": "Raman", "gruneisen_parameter": 0.19, "slope_cm-1_per_GPa": 2.2, "kinetic_energy_and_motion": "O 67%, P 28%; bends PO₄ groups"}, {"frequency_cm-1": 579, "symmetry": "Ag", "allowed_in": "Raman", "gruneisen_parameter": 0.13, "slope_cm-1_per_GPa": 1.6, "kinetic_energy_and_motion": "O 72%, P 23%; bends PO₄ groups"}, {"frequency_cm-1": 583, "symmetry": "Bu", "allowed_in": "infrared", "gruneisen_parameter": 0.25, "slope_cm-1_per_GPa": 3.1, "kinetic_energy_and_motion": "O 70%, P 25%; bends PO₄ groups"}, {"frequency_cm-1": 647, "symmetry": "Bu", "allowed_in": "infrared", "gruneisen_parameter": 0.23, "slope_cm-1_per_GPa": 3.1, "kinetic_energy_and_motion": "O 75%, P 23%; bends PO₄ groups"}, {"frequency_cm-1": 650, "symmetry": "Ag", "allowed_in": "Raman", "gruneisen_parameter": 0.34, "slope_cm-1_per_GPa": 4.6, "kinetic_energy_and_motion": "O 76%, P 23%; bends PO₄ groups"}, {"frequency_cm-1": 667, "symmetry": "Bu", "allowed_in": "infrared", "gruneisen_parameter": 0.07, "slope_cm-1_per_GPa": 0.9, "kinetic_energy_and_motion": "O 72%, P 26%; bends PO₄ groups"}, {"frequency_cm-1": 677, "symmetry": "Ag", "allowed_in": "Raman", "gruneisen_parameter": 0.1, "slope_cm-1_per_GPa": 1.4, "kinetic_energy_and_motion": "O 75%, P 23%; bends PO₄ groups"}, {"frequency_cm-1": 892, "symmetry": "Au", "allowed_in": "infrared", "gruneisen_parameter": 0.24, "slope_cm-1_per_GPa": 4.5, "kinetic_energy_and_motion": "O 62%, P 38%; stretches P–O antisymmetrically"}, {"frequency_cm-1": 900, "symmetry": "Bg", "allowed_in": "Raman", "gruneisen_parameter": 0.26, "slope_cm-1_per_GPa": 4.9, "kinetic_energy_and_motion": "O 59%, P 41%; stretches P–O antisymmetrically"}, {"frequency_cm-1": 932, "symmetry": "Au", "allowed_in": "infrared", "gruneisen_parameter": 0.17, "slope_cm-1_per_GPa": 3.4, "kinetic_energy_and_motion": "O 60%, P 39%; stretches P–O antisymmetrically"}, {"frequency_cm-1": 937, "symmetry": "Bu", "allowed_in": "infrared", "gruneisen_parameter": 0.1, "slope_cm-1_per_GPa": 1.9, "kinetic_energy_and_motion": "O 87%; stretches P–O"}, {"frequency_cm-1": 940, "symmetry": "Ag", "allowed_in": "Raman", "gruneisen_parameter": 0.17, "slope_cm-1_per_GPa": 3.4, "kinetic_energy_and_motion": "O 79%, P 20%; stretches P–O"}, {"frequency_cm-1": 942, "symmetry": "Bg", "allowed_in": "Raman", "gruneisen_parameter": 0.2, "slope_cm-1_per_GPa": 3.8, "kinetic_energy_and_motion": "O 58%, P 41%; stretches P–O antisymmetrically"}, {"frequency_cm-1": 944, "symmetry": "Bu", "allowed_in": "infrared", "gruneisen_parameter": 0.22, "slope_cm-1_per_GPa": 4.3, "kinetic_energy_and_motion": "O 93%; stretches P–O"}, {"frequency_cm-1": 956, "symmetry": "Ag", "allowed_in": "Raman", "gruneisen_parameter": 0.18, "slope_cm-1_per_GPa": 3.5, "kinetic_energy_and_motion": "O 86%; stretches P–O"}, {"frequency_cm-1": 1008, "symmetry": "Ag", "allowed_in": "Raman", "gruneisen_parameter": 0.23, "slope_cm-1_per_GPa": 4.8, "kinetic_energy_and_motion": "O 76%, P 24%; stretches P–O"}, {"frequency_cm-1": 1055, "symmetry": "Bu", "allowed_in": "infrared", "gruneisen_parameter": 0.22, "slope_cm-1_per_GPa": 4.8, "kinetic_energy_and_motion": "O 70%, P 30%; stretches P–O antisymmetrically"}, {"frequency_cm-1": 1064, "symmetry": "Ag", "allowed_in": "Raman", "gruneisen_parameter": 0.23, "slope_cm-1_per_GPa": 5.1, "kinetic_energy_and_motion": "O 75%, P 25%; stretches P–O antisymmetrically"}, {"frequency_cm-1": 1079, "symmetry": "Bu", "allowed_in": "infrared", "gruneisen_parameter": 0.21, "slope_cm-1_per_GPa": 4.7, "kinetic_energy_and_motion": "O 70%, P 29%; stretches P–O antisymmetrically"}, {"frequency_cm-1": 1145, "symmetry": "Ag", "allowed_in": "Raman", "gruneisen_parameter": 0.14, "slope_cm-1_per_GPa": 3.4, "kinetic_energy_and_motion": "O 63%, P 37%; stretches P–O antisymmetrically"}, {"frequency_cm-1": 1152, "symmetry": "Bu", "allowed_in": "infrared", "gruneisen_parameter": 0.17, "slope_cm-1_per_GPa": 4.0, "kinetic_energy_and_motion": "O 62%, P 38%; stretches P–O antisymmetrically"}, {"frequency_cm-1": 1165, "symmetry": "Ag", "allowed_in": "Raman", "gruneisen_parameter": 0.12, "slope_cm-1_per_GPa": 2.9, "kinetic_energy_and_motion": "O 61%, P 39%; stretches P–O antisymmetrically"}, {"frequency_cm-1": 1245, "symmetry": "Bu", "allowed_in": "infrared", "gruneisen_parameter": 0.15, "slope_cm-1_per_GPa": 3.8, "kinetic_energy_and_motion": "O 59%, P 41%; stretches P–O antisymmetrically"}], "bulk_modulus_GPa": 48, "percent_change_of_axes_for_1_percent_of_volume": {"a": 0.29, "b": 0.37, "c": 0.35}}, "ground_state": {"method": "r²SCAN+U", "program": "dft", "energy_above_hull_meV_per_atom": 29, "magnetic_order": "antiferromagnetic"}, "notes_on_the_results": {"notes": ["A separate calculation of its harmonic spectrum, by frozen waves, found no imaginary mode at its own wavevectors."]}, "run_times": {"this_property": ["r²SCAN+U relaxation in a fixed cell, 9 runs (48 atoms, 64 k-points, spin-polarised): from 85 s (2 steps) to 4.0 min (6 steps) on 16 vCPUs (Intel Xeon), summing to 26 min.", "r²SCAN+U finite-difference Γ-point phonons with their ground state, 3 runs (48 atoms, 32 k-points, spin-polarised): 69 to 95 min each on 16 vCPUs (Intel Xeon), summing to 4.0 h.", "Together these used 71 vCPU-hours."]}}